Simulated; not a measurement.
{"formula": "Li4MgBr6", "space_group": "Cc", "property": "relaxed structure and formation energy", "method": {"name": "r²SCAN+rVV10", "program": "dft"}, "notes": ["A learned potential took the relaxation's first steps, and DFT finished it. No distortion of lower symmetry was looked for, except any that an order of spins or orbitals brings, so the crystal may be unstable against one.", "The hull is built from a list of measured and predicted phases of these elements, in the same method. Most of those were relaxed by a learned potential and then loosely by DFT, which in a few left the potential's cell as it was.", "A label such as Li1 counts that element's sites, in the structure's order.", "The formation energy is relative to bcc Li, hcp Mg and solid Br₂.", "Our list of phases has no other structure of this formula, so none was compared.", "The gap of a halide in r²SCAN+rVV10 is typically 25 to 35% too narrow, by our tests."], "caution": "Some of these results are doubtful; see the notes after them.", "values": {"formation_energy_eV_per_atom": -1.654, "energy_above_hull_meV_per_atom": 76, "cohesive_energy_eV_per_atom": 3.22, "band_gap_eV": 5.07, "gap_is_direct": true, "least_direct_gap_eV": 5.07, "density_g_per_cm3": 3.07, "volume_Å3_per_atom": 26.14, "magnetic_order": "none", "dimensions_of_bonding": 3, "is_polar": true, "nearest_neighbours_Å": {"Li–Br": 2.45, "Mg–Br": 2.47}, "neighbours": {"Li1": "4 Br (1 at 2.48, 2 at 2.49 and 1 at 2.57 Å) [LiBr₄ tetrahedron, angles 97 to 121°]", "Li2": "5 Br at 2.57 to 2.87 Å [LiBr₅ trigonal bipyramid]", "Li3": "4 Br at 2.49 to 2.58 Å [LiBr₄ tetrahedron, angles 96 to 119°]", "Li4": "4 Br at 2.45 to 2.69 Å [LiBr₄, with angles of 88 to 132°]", "Mg": "4 Br (1 at 2.47, 2 at 2.49 and 1 at 2.51 Å) [MgBr₄ tetrahedron, angles 102 to 117°]", "Br1": "4 Li at 2.49 to 2.75 Å", "Br2, Br4 and Br5": "1 Mg at 2.47 to 2.49 Å and 2 Li at 2.49 to 2.65 Å", "Br3": "4 Li (3 at 2.45 to 2.49 and 1 at 2.87 Å)", "Br6": "1 Mg at 2.51 Å and 3 Li (1 at 2.57, 1 at 2.67 and 1 at 2.69 Å)"}, "shortest_distances_of_other_pairs_Å": {"Li–Li": 3.47, "Li–Mg": 3.51}, "lowest_mixture_of_other_formulas": [{"formula": "Li6MgBr8", "space_group": "Fm-3m", "share_of_atoms": 0.682, "formation_energy_eV_per_atom": -1.732, "structure_is_from": "the Materials Project"}, {"formula": "Li2MgBr4", "space_group": "Cmmm", "share_of_atoms": 0.318, "formation_energy_eV_per_atom": -1.727, "structure_is_from": "the Materials Project"}], "energy_above_that_mixture_meV_per_atom": 76}, "structure": {"cell": {"a": 12.126, "b": 7.337, "c": 13.298, "beta": 103.51}, "sites": [["Li", "4a", 0, 0.0575, 0], ["Li", "4a", 0.1149, 0.2339, 0.7849], ["Li", "4a", 0.1513, 0.4139, 0.4912], ["Li", "4a", 0.3342, 0.2068, 0.1527], ["Mg", "4a", 0.4223, 0.2359, 0.7349], ["Br", "4a", 0.0153, 0.2532, 0.5772], ["Br", "4a", 0.1127, 0.406, 0.2934], ["Br", "4a", 0.1703, 0.249, 1.0071], ["Br", "4a", 0.2855, 0.0258, 0.7858], ["Br", "4a", 0.3461, 0.256, 0.5444], ["Br", "4a", 0.4284, 0.4447, 0.3025]], "relaxed_in": "r²SCAN+rVV10", "before_relaxation": {"source": "a calculated one from the Alexandria database", "space_group": "Cc", "cell": {"a": 13.1, "b": 7.731, "c": 13.264, "beta": 107.82}, "sites": [["Li", "4a", 0, 0.0706, 0], ["Li", "4a", 0.1403, 0.0904, 0.8008], ["Li", "4a", 0.1472, 0.4, 0.4962], ["Li", "4a", 0.3461, 0.2158, 0.1455], ["Mg", "4a", 0.4109, 0.2677, 0.7383], ["Br", "4a", 0.0363, 0.2205, 0.607], ["Br", "4a", 0.1087, 0.2529, 0.312], ["Br", "4a", 0.1645, 0.2548, 0.9886], ["Br", "4a", 0.3287, 0.0121, 0.7917], ["Br", "4a", 0.3443, 0.2752, 0.5429], ["Br", "4a", 0.3783, 0.4416, 0.3015]]}}, "notes_on_the_results": {"notes": ["The crystal's relaxation moved far from the starting structure.", "Through their 4 Br, Li1 and Li4 each share an edge with 1 Li, and corners with 7 Li (Li–Br–Li 104 to 145°) and 2 Mg. Through its 5 Br, Li2 shares edges with 3 Li, and corners with 4 Li (Li–Br–Li 107 to 139°) and 3 Mg. Through its 4 Br, Li3 shares an edge with 1 Li, and corners with 6 Li (Li–Br–Li 104 to 145°) and 2 Mg. Through its 4 Br, Mg shares corners with 9 Li.", "No moments survive from a start with parallel spins.", "The band gap is direct, at Γ."], "on_the_method": {"known_error": "On compounds with a large volume per atom in our tests, it missed measured formation enthalpies by 0.06 eV per atom and volumes by 1.7% on average. Its competing phases and elements may have used any of our builds. Put on one zero, their energies agreed within 0.13 meV per atom in nine of ten, but about one magnetic run in fifty ended in another state."}}, "run_times": {"relaxation_and_ground_state": ["The learned potential PET-MAD, first guess at the structure, which DFT may not use (22 atoms): 9 s on 4 vCPUs (AMD EPYC).", "r²SCAN+rVV10 single point, 2 runs (22 atoms): 15 s (72 k-points) and 17 s (18 k-points, spin-polarised) on 16 vCPUs (Intel Xeon).", "r²SCAN+rVV10 relaxation, 2 runs (22 atoms, 18 k-points): 7 s (2 steps) and 27 s (11 steps) on 16 vCPUs (Intel Xeon).", "r²SCAN+rVV10 single point with band energies, 2 runs (22 atoms, 18 k-points): 7 s (bands at 5 k-points) and 16 s (bands at 54 k-points) on 16 vCPUs (Intel Xeon).", "Together these used 24 vCPU-minutes."]}}